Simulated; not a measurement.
{"formula": "Ag2GaSe3", "space_group": "Cc", "property": "electric field gradients and quadrupole couplings", "method": {"name": "r²SCAN+rVV10", "program": "dft", "known_error": "In our tests on 74 crystals, 83 quadrupole couplings of various elements lay typically 10% from the measured ones, and within 25% four times in five, though small ones can be far off."}, "notes": ["The gradients are for atoms at rest. Vzz is the tensor's principal value of largest size. A coupling is the size of eQVzz/h, for the isotope's tabulated quadrupole moment Q (Stone, IAEA, INDC(NDS)-0833, 2021). A site's number counts its element's sites in the structure's order."], "caution": "Some of these results are doubtful; see the notes after them.", "structure": {"cell": {"a": 7.084, "b": 12.651, "c": 6.962, "beta": 107.54}, "sites": [["Ag", "4a", -0.0056, 0.0886, -0.0032], ["Ag", "4a", 0, 0.2545, 0.5], ["Ga", "4a", 0.0125, 0.4206, 0.0111], ["Se", "4a", 0.3653, 0.4171, 0.1116], ["Se", "4a", 0.3824, 0.2365, 0.6136], ["Se", "4a", 0.3848, 0.0741, 0.1435]], "relaxed_in": "r²SCAN+rVV10", "starting_structure": "a calculated one from the Open Quantum Materials Database"}, "values": {"sites": {"Ag1": {"Vzz_1e21_V_per_m2": 2.42, "asymmetry": 0.79}, "Ag2": {"Vzz_1e21_V_per_m2": 1.6, "asymmetry": 0.53}, "Ga": {"Vzz_1e21_V_per_m2": -2.43, "asymmetry": 0.82, "Vzz_axis": "at 27° to its shortest bond (to Se)", "isotope": "69Ga", "quadrupole_coupling_size_MHz": 10.0, "highest_NQR_line_MHz": 5.56}, "Se1": {"Vzz_1e21_V_per_m2": -10.8, "asymmetry": 0.84}, "Se2": {"Vzz_1e21_V_per_m2": 10.3, "asymmetry": 0.45}, "Se3": {"Vzz_1e21_V_per_m2": -14.9, "asymmetry": 0.77}}}, "ground_state": {"method": "r²SCAN+rVV10", "program": "dft", "energy_above_hull_meV_per_atom": 70, "magnetic_order": "none"}, "notes_on_the_results": {"notes": ["By Löwdin's projections, Ga's p orbital along the axis of Vzz holds 0.59 electrons, and the two across it 0.58 each on average. These counts move charge from anions to cations, so they compare only between sites with like neighbours, and to about 0.03 electron. In our tests an imbalance of under 0.2 electron followed the gradient poorly.", "At Ag1, Ag2, Se1, Se2 and Se3, a coarser mesh of k-points may change the gradient by up to a quarter, or by 0.04 × 10²¹ V/m² where it is small.", "Where the asymmetry is near 1, Vzz's sign and axis say little."]}, "run_times": {"this_property": ["r²SCAN+rVV10 single point with electric field gradients, 2 runs (12 atoms): 49 s (288 k-points) and 54 s (648 k-points) on 16 vCPUs (AMD EPYC).", "r²SCAN+rVV10 single point (12 atoms, 288 k-points): 46 s on 16 vCPUs (AMD EPYC).", "Together these used 40 vCPU-minutes."]}}